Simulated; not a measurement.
{"formula": "WNi3Rh4", "space_group": "Pmma", "property": "relaxed structure and formation energy", "method": {"name": "r²SCAN", "program": "dft", "known_error": "On magnetic metals in our tests, it missed measured formation enthalpies by 0.08 eV per atom and volumes by 2% on average. Its competing phases and elements may have used any of our builds. Put on one zero, their energies agreed within 0.13 meV per atom in nine of ten, but about one magnetic run in fifty ended in another state."}, "notes": ["A learned potential took the relaxation's first steps, and DFT finished it. No distortion of lower symmetry was looked for, except any that an order of spins or orbitals brings, so the crystal may be unstable against one.", "The values with spin–orbit coupling rest on a further run, with no atom moved and the spins started along c. All the others leave it out.", "The hull is built from a list of measured and predicted phases of these elements, in the same method. Most of those were relaxed by a learned potential and then loosely by DFT, which in a few left the potential's cell as it was.", "In our tests the cohesive energies of 22 transition metals missed by 0.4 eV per atom on average, and a compound carries its elements' errors in proportion.", "The states at the Fermi level are averaged over about 0.1 eV.", "A label such as Ni1 counts that element's sites, in the structure's order.", "The formation energy is relative to bcc W, ferromagnetic fcc Ni and fcc Rh.", "Our list of phases has no other structure of this formula, so none was compared.", "r²SCAN can give a metal moments that are too large, or that the real one lacks, and can choose the wrong order."], "values": {"formation_energy_eV_per_atom": -0.064, "energy_above_hull_meV_per_atom": 81, "cohesive_energy_eV_per_atom": 5.53, "band_gap_eV": 0.0, "states_at_fermi_level_per_eV_per_atom": 1.03, "unenhanced_sommerfeld_coefficient_mJ_per_K2_per_mol_of_atoms": 2.43, "density_g_per_cm3": 12.45, "volume_Å3_per_atom": 12.87, "magnetic_order": "ferromagnetic", "kind_of_order_is_decided_in_this_method": true, "net_moment_μB_per_formula_unit": 2.64, "formation_energy_with_spin_orbit_eV_per_atom": -0.061, "band_gap_with_spin_orbit_eV": 0.0, "states_at_fermi_level_with_spin_orbit_per_eV_per_atom": 1.03, "dimensions_of_bonding": 3, "is_polar": false, "nearest_neighbours_Å": {"Ni–Rh": 2.54, "W–Rh": 2.62}, "neighbours": {"W": "8 Rh at 2.62 Å and 4 Ni (2 at 2.67 and 2 at 2.70 Å) [cuboctahedron]", "Ni1": "8 Rh (4 at 2.57 and 4 at 2.61 Å), 2 Ni at 2.64 Å and 2 W at 2.70 Å [cuboctahedron]", "Ni2": "8 Rh (4 at 2.60, 2 at 2.63 and 2 at 2.65 Å), 2 W at 2.67 Å and 2 Ni at 2.70 Å [anticuboctahedron]", "Ni3": "8 Rh (2 at 2.54, 4 at 2.60 and 2 at 2.64 Å) and 4 Ni (2 at 2.64 and 2 at 2.70 Å) [anticuboctahedron]", "Rh1": "6 Ni (4 at 2.60 and 2 at 2.61 Å), 2 W at 2.62 Å and 4 Rh (1 at 2.67, 2 at 2.68 and 1 at 2.72 Å) [cuboctahedron]", "Rh2": "6 Ni at 2.54 to 2.65 Å, 4 Rh (1 at 2.60, 2 at 2.68 and 1 at 2.79 Å) and 2 W at 2.62 Å [anticuboctahedron]"}, "lowest_mixture_of_other_formulas": [{"formula": "WRh5", "space_group": "Cmmm", "share_of_atoms": 0.375, "formation_energy_eV_per_atom": -0.202, "structure_is_from": "Alexandria"}, {"formula": "Ni", "share_of_atoms": 0.375}, {"formula": "WRh3", "space_group": "P6_3/mmc", "share_of_atoms": 0.25, "formation_energy_eV_per_atom": -0.28, "structure_is_from": "the Materials Project"}], "energy_above_that_mixture_meV_per_atom": 81}, "structure": {"cell": {"a": 8.52, "b": 5.391, "c": 4.482}, "sites": [["W", "2a", 0, 0, 0], ["Ni", "2b", 0, 0.5, 0], ["Ni", "2e", 0.25, 0, 0.3597], ["Ni", "2f", 0.25, 0.5, 0.3495], ["Rh", "4h", 0, 0.252, 0.5], ["Rh", "4k", 0.25, 0.2586, 0.8624]], "relaxed_in": "r²SCAN", "before_relaxation": {"source": "a calculated one from the Alexandria database", "space_group": "Pmma", "cell": {"a": 8.594, "b": 5.443, "c": 4.538}, "sites": [["W", "2a", 0, 0, 0], ["Ni", "2b", 0, 0.5, 0], ["Ni", "2e", 0.25, 0, 0.356], ["Ni", "2f", 0.25, 0.5, 0.3471], ["Rh", "4h", 0, 0.2514, 0.5], ["Rh", "4k", 0.25, 0.2581, 0.8587]]}}, "run_times": {"relaxation_and_ground_state": ["The learned potential PET-OMat, first guess at the structure, which DFT may not use (16 atoms): 8 s on 4 vCPUs (AMD EPYC).", "r²SCAN single point, 2 runs (16 atoms): 30 s (180 k-points, light settings) and 37 s (48 k-points, spin-polarised) on 4 vCPUs (Intel Xeon).", "r²SCAN single point, 11 runs (16 atoms): from 18 s to 80 s (both of those: 180 k-points, spin-polarised, light settings) on 16 vCPUs (Intel Xeon), summing to 6.5 min.", "r²SCAN relaxation, 2 runs (16 atoms, 180 k-points, 5 steps): 29 s and 45 s (spin-polarised) on 16 vCPUs (Intel Xeon).", "r²SCAN single point (16 atoms, 180 k-points, spin-polarised, light settings): 38 s on 16 vCPUs (Intel Xeon).", "r²SCAN single point with band energies (16 atoms, 450 k-points, bands at 210 k-points, spin-polarised): 42 s on 16 vCPUs (AMD EPYC).", "r²SCAN single point with density of states (16 atoms, 108 k-points, 864-point k-mesh for the density of states, spin-polarised): 38 s on 16 vCPUs (Intel Xeon).", "r²SCAN+SOC single point with density of states (16 atoms, 108 k-points, 864-point k-mesh for the density of states): 2.1 min on 16 vCPUs (Intel Xeon).", "Together these used 3.2 vCPU-hours."]}}